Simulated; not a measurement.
{"formula": "CaBi3S6", "space_group": "P2_1/m", "property": "electric field gradients and quadrupole couplings", "method": {"name": "r²SCAN+rVV10", "program": "dft", "known_error": "In our tests on 74 crystals, 83 quadrupole couplings of various elements lay typically 10% from the measured ones, and within 25% four times in five, though small ones can be far off."}, "notes": ["The gradients are for atoms at rest. Vzz is the tensor's principal value of largest size. A coupling is the size of eQVzz/h, for the isotope's tabulated quadrupole moment Q (Stone, IAEA, INDC(NDS)-0833, 2021, and for Bi arXiv:2503.19488). A site's number counts its element's sites in the structure's order. The gradients are calculated with harder PAW data than usual, which can change the gradients at elements other than Bi by about a tenth.", "Spin–orbit coupling is left out, which can move the gradients at and beside Bi. In our tests it moved some heavy elements' by next to nothing, and Bi's in Bi₂Se₃ by over half."], "caution": "Some of these results are doubtful; see the notes after them.", "structure": {"cell": {"a": 11.674, "b": 3.919, "c": 11.632, "beta": 109.45}, "sites": [["Ca", "2e", 0.2012, 0.25, 0.0441], ["Bi", "2e", 0.3343, 0.25, 0.4392], ["Bi", "2e", 0.5969, 0.25, 0.1562], ["Bi", "2e", 0.9756, 0.25, 0.7164], ["S", "2e", 0.1124, 0.25, 0.4616], ["S", "2e", 0.239, 0.25, 0.7932], ["S", "2e", 0.5713, 0.25, 0.3938], ["S", "2e", 0.6015, 0.25, 0.9281], ["S", "2e", 0.7639, 0.25, 0.7527], ["S", "2e", 0.9702, 0.25, 0.1011]], "relaxed_in": "r²SCAN+rVV10", "starting_structure": "a calculated one from the Alexandria database"}, "values": {"sites": {"Ca": {"Vzz_1e21_V_per_m2": 0.64, "asymmetry": 0.8, "isotope": "43Ca", "quadrupole_coupling_size_MHz": 0.629, "highest_NQR_line_MHz": 0.126}, "Bi1": {"Vzz_1e21_V_per_m2": -7.9, "asymmetry": 0.93, "Vzz_axis": "along a (towards a neighbouring S)", "isotope": "209Bi", "quadrupole_coupling_size_MHz": 80.7, "highest_NQR_line_MHz": 12.4}, "Bi2": {"Vzz_1e21_V_per_m2": 7.89, "asymmetry": 0.53, "Vzz_axis": "at 50° to its shortest bond (to S)", "isotope": "209Bi", "quadrupole_coupling_size_MHz": 80.5, "highest_NQR_line_MHz": 13.1}, "Bi3": {"Vzz_1e21_V_per_m2": 7.82, "asymmetry": 0.75, "Vzz_axis": "at 75° to its shortest bond (to S)", "isotope": "209Bi", "quadrupole_coupling_size_MHz": 79.7, "highest_NQR_line_MHz": 12.7}, "S1": {"Vzz_1e21_V_per_m2": 4.52, "asymmetry": 0.51, "isotope": "33S", "quadrupole_coupling_size_MHz": 7.58, "highest_NQR_line_MHz": 3.95}, "S2": {"Vzz_1e21_V_per_m2": -11.8, "asymmetry": 0.43, "isotope": "33S", "quadrupole_coupling_size_MHz": 19.8, "highest_NQR_line_MHz": 10.2}, "S3": {"Vzz_1e21_V_per_m2": 4.97, "asymmetry": 0.97, "isotope": "33S", "quadrupole_coupling_size_MHz": 8.34, "highest_NQR_line_MHz": 4.78}, "S4": {"Vzz_1e21_V_per_m2": 4.69, "asymmetry": 0.63, "isotope": "33S", "quadrupole_coupling_size_MHz": 7.87, "highest_NQR_line_MHz": 4.19}, "S5": {"Vzz_1e21_V_per_m2": 6.54, "asymmetry": 0.39, "isotope": "33S", "quadrupole_coupling_size_MHz": 11.0, "highest_NQR_line_MHz": 5.63}, "S6": {"Vzz_1e21_V_per_m2": -7.71, "asymmetry": 0.88, "isotope": "33S", "quadrupole_coupling_size_MHz": 12.9, "highest_NQR_line_MHz": 7.25}}}, "ground_state": {"method": "r²SCAN+rVV10", "program": "dft", "energy_above_hull_meV_per_atom": 101, "magnetic_order": "none"}, "notes_on_the_results": {"notes": ["By Löwdin's projections, Bi1's p orbital along the axis of Vzz holds 0.74 electrons, and the two across it 0.72 each on average; Bi2's p orbital along the axis of Vzz holds 0.71 electrons, and the two across it 0.73 each on average; Bi3's p orbital along the axis of Vzz holds 0.72 electrons, and the two across it 0.74 each on average. These counts move charge from anions to cations, so they compare only between sites with like neighbours, and to about 0.03 electron. In our tests an imbalance of under 0.2 electron followed the gradient poorly.", "At Ca, S1, S2, S3, S4, S5 and S6, a coarser mesh of k-points may change the gradient by up to a quarter, or by 0.04 × 10²¹ V/m² where it is small.", "Where the asymmetry is near 1, Vzz's sign and axis say little."]}, "run_times": {"this_property": ["r²SCAN+rVV10 single point with electric field gradients, 2 runs (20 atoms, 800 eV cutoff): 75 s (192 k-points) and 2.2 min (384 k-points) on 16 vCPUs (AMD EPYC).", "r²SCAN+rVV10 single point (20 atoms, 192 k-points): 33 s on 16 vCPUs (AMD EPYC).", "Together these used 64 vCPU-minutes."]}}